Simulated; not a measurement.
{"title": "HF breaking the last Si–O back bond of (*O)SiF₃, with H₂O as the proton's relay, on amorphous SiO₂ with 4.1 OH per nm² (after 2 HF), at site 1", "sort": "cleavage of the last back bond", "process": "chemical etching, by neutral molecules or atoms in a vacuum, with no ions, light or solvent", "equation": "(*O)SiF₃ + HF(g) + H₂O(g) → *OH + H₂O(g) + SiF₄(g)", "notation": "A star marks an atom that is bound to the rest of the solid, a dot a dangling bond, and (g) one molecule or atom in the gas.", "surface": "amorphous SiO₂ with 4.1 OH per nm². On the reacting Si atom, F took the place of OH. The surface had already been through (*O)₃SiF + HF(g) → (*O)₂SiF₂ + *OH. Then came (*O)₂SiF₂ + HF(g) → (*O)SiF₃ + *OH. Each earlier step gave the lowest such product that a search found, whatever its barrier. The values are those of this slab's site 1 alone, and a glass's other sites can differ widely, even with the same formula.", "molecules": ["HF, hydrogen fluoride", "H₂O, water"], "series": [{"series": "A molecule breaks one of a surface atom's bonds (the proton's relay: H₂O; the surface: amorphous SiO₂ with 4.1 OH per nm²; the site: 1; the bond: to *O (a back bond); the atom's end groups: F₃; the atom's bonds to the solid: 1; the earlier steps: 2 × HF)", "what_changes": "the etchant", "here": "HF"}, {"series": "A molecule breaks one of a surface atom's bonds (the etchant: HF; the surface: amorphous SiO₂ with 4.1 OH per nm²; the site: 1; the bond: to *O (a back bond); the atom's end groups: F₃; the atom's bonds to the solid: 1; the earlier steps: 2 × HF)", "what_changes": "the proton's relay", "here": "H₂O"}, {"series": "A molecule breaks one of a surface atom's bonds (the etchant: HF; the proton's relay: H₂O; the atom's end groups: F₃; the atom's bonds to the solid: 1; the earlier steps: 2 × HF; the kind of bond: one to the solid)", "what_changes": "the surface and its site", "here": "amorphous SiO₂ with 4.1 OH per nm²; site 1; (*O)SiF₃; bond to *O (a back bond)"}, {"series": "A molecule breaks one of a surface atom's bonds (the etchant: HF; the proton's relay: H₂O; the surface: amorphous SiO₂ with 4.1 OH per nm²; the site: 1; the atom's end groups at first: F; the kind of bond: one to the solid; the earlier steps' gas: HF)", "what_changes": "the number of earlier steps on that atom", "here": "2, (*O)SiF₃, bond to *O (a back bond)"}, {"series": "A molecule breaks one of a surface atom's bonds (the etchant: HX; the proton's relay: H₂O; the surface: amorphous SiO₂ with 4.1 OH per nm²; the site: 1; the bond: to *O (a back bond); the atom's end groups: X₃; the atom's bonds to the solid: 1; the earlier steps: 2 × HX)", "what_changes": "the halogen X", "here": "F"}], "method": {"slab": "The slab was cut from a glass that the learned potential PET-MAD-S 1.6 quenched from the melt, and that r²SCAN+rVV10 relaxed to zero stress. Its lower part is held, and the cut bonds there are capped with H or OH. That potential chose which silanols to condense, and annealed the top, and r²SCAN+rVV10 then chose among several forms. For this record DFT relaxed all but the 34 held atoms of the slab's 104 (Si₂₉H₁₃O₅₉F₃), in a periodic cell of 12.05 by 12.04 Å at 91° (1.45 nm²) that is 25 Å high.", "dft": "Plane-wave PAW DFT, with a cutoff of 570 eV (around which the plane waves fade out), the Γ point alone, Gaussian smearing of 0.01 eV and a dipole correction. Each gas is one molecule in a box, at the same cutoff. Structures were converged on r²SCAN+rVV10's own forces, to 0.03 eV/Å unless a doubt says otherwise, by our optimiser, in which a learned potential only chooses the next point. Each energy is then a single point with a search for lower electronic states, magnetic ones included. The values in HSE06-D3(BJ), rev-vdW-DF2, RPBE and ωB97M-V are such single points on r²SCAN+rVV10's structures, and not those methods' own minima or saddles. RPBE has no dispersion term, so can put a state that dispersion binds, as it does a large adsorbed molecule, far too high.", "search": "Paths were searched with the potential PET-MAD (PET-MAD-S 1.6, learned from r²SCAN without spin), with D3(BJ) added. From 1 choice of reacting atoms it relaxed 179 poses with the bonds half made, tried to climb from 31 of them to saddles, and drove the bonds from 16 other starts, and found 19 paths, repeats included. 4 of the lowest paths were then tried in DFT. Each saddle has a negative curvature in DFT, and was followed down on both sides. A lower path, or another reaction altogether, may exist. Any barrier between the gas and the path's start wasn't searched for in DFT. Beside those counts, a second search from 40 new starts, with another learned potential, offered DFT two further paths. The lowest product was also sought by a second search, from new starts. Adsorbed forms were then sought again, by 234 relaxations on PET-MAD, this time also keeping those in which a proton passes to a base. DFT relaxed none of the new forms. ", "clusters": "A value “on a cluster” is the slab's in ωB97M-V, plus the named method's less ωB97M-V's on H6F4O2Si2, which is cut from each structure around the reacting atoms, with H on its 3 cut bonds. A gas is its own cluster. Those runs are the DFT code's, all-electron and scalar-relativistic, with the functionals in x2c-TZVPPall with added diffuse functions, and with no counterpoise correction. CCSD(T) is on restricted Hartree–Fock orbitals, with a frozen core and frozen natural orbitals, in x2c-TZVPPall, and MP2 adds the step to x2c-QZVPPall with diffuse functions, without extrapolating. Whatever the cluster leaves out, such as most of a molecule's binding by dispersion, stays the hybrid's. As a test of the cut, the change from r²SCAN+rVV10 to ωB97M-V in the barrier differs by 0.05 eV between cluster and slab, or 8% of that value.", "zero_point_terms": "They are harmonic, from the vibrations of 11 atoms at and around the reacting bonds, with all the others held.", "warnings": "The optimiser's points go through the program's interface for dynamics, which can warn of a trajectory's energy whenever the search jumps to an unrelated structure. A real change of electronic state at a given structure shows against its single point, and is then listed as a doubt."}, "known_errors": ["Where 17 saddles from the same search were set against experiments, mostly for small molecules on silicon and metals, r²SCAN+rVV10's energy from the gas was off by 0.38 eV on average (70% of their mean size), and too low in 16. Against seven measured activation energies of eliminations from silanes, halodisilanes and germanes in the gas, r²SCAN+rVV10 with zero-point terms was off by 0.18 eV on average (8%), and missed our mark on the changes between like reactions (0.28 eV off, or about 100% of their mean size). On those molecules ωB97M-V (7%) and CCSD(T) (5%) met our marks. The highest step of one atom's removal didn't predict the measured activation energies of eight whole etches of Si and SiO₂, and missed our mark. Three of those, all by halogens or their atoms, had a stage for which no path to a stable product was found, and the other five were off by 0.8 eV on average (about 80%).", "In a random 44 steps with a whole barrier, a harder search from another seed moved that by a mean 0.04 eV (3%), and lowered no highest saddle by over 0.05 eV, but in two it found only a barrier 0.3 or 0.5 eV (5 or 48%) higher. Of eight with a partial or stray path, it lowered one by 1.05 eV (75% of those barriers' mean). Of 11 with no barrier, it gave a saddle in one. ", "Energies are electronic ones, extrapolated to no smearing, with no zero-point, thermal or entropy terms and no spin–orbit coupling. They hold for this slab and coverage, and the slab's size wasn't varied for this case.", "A lower adsorbed form may still lie nearby. ", "A surface that earlier steps prepared may not be in its lowest form. "], "doubts": ["This is one patch of 1.5 nm² of one glass, whose sites differ from each other and from other patches'. It has strained small rings, and hollows about 5 Å deep.", "Some of these results are doubtful; see the notes after them."], "reacting_bonds": {"mechanism_searched": "The reacting Si atom gains F, and the O atom from which it parts gains H. The proton goes by way of H₂O, which takes it and gives up one of its own.", "site_and_mechanism": "by a relay", "bonds_to_form": ["Si74–F105", "O107–H106", "O78–H108"], "bonds_to_break": ["F105–H106", "O107–H108", "Si74–O78"]}, "outcome": "One saddle was found on the path. The step's largest rise is from the adsorbed complex to the products apart. ", "values": [{"quantity": "barrier", "definition": "The energy of the saddle less that of the adsorbed complex. The path itself starts 0.21 eV above the latter, and no barrier between those two was calculated.", "eV": {"r²SCAN+rVV10": 0.55, "CCSD(T) on a cluster": 0.76, "HSE06-D3(BJ)": 0.7, "rev-vdW-DF2": 0.62, "RPBE": 1.0, "ωB97M-V": 0.63}, "agreement": "The slab's 4 methods with dispersion span 0.15 eV, or 27% of r²SCAN+rVV10's value.", "zero_point_term_to_add_eV": {"r²SCAN+rVV10": 0.02}}, {"quantity": "saddle's energy from the gas", "definition": "The energy of the saddle less that of the reactants apart. It's negative where the saddle lies below the gas's level.", "eV": {"r²SCAN+rVV10": -0.68, "CCSD(T) on a cluster": -0.31, "HSE06-D3(BJ)": -0.39, "rev-vdW-DF2": -0.47, "RPBE": 0.56, "ωB97M-V": -0.48}, "agreement": "The slab's 4 methods with dispersion agree on the sign, and span 0.29 eV, or 43% of r²SCAN+rVV10's value. RPBE, without dispersion, has the opposite sign to r²SCAN+rVV10.", "zero_point_term_to_add_eV": {"r²SCAN+rVV10": 0.2}}, {"quantity": "reverse barrier", "definition": "The energy of the saddle less that of intermediate 2. Each method takes its own largest such value, among the sound states that it calculated, so in RPBE it's from the path's end to the saddle.", "eV": {"r²SCAN+rVV10": 0.4, "CCSD(T) on a cluster": 0.48, "HSE06-D3(BJ)": 0.45, "rev-vdW-DF2": 0.38, "RPBE": 0.85, "ωB97M-V": 0.41}, "agreement": "The slab's 4 methods with dispersion span 0.07 eV, or 18% of r²SCAN+rVV10's value.", "zero_point_term_to_add_eV": {"r²SCAN+rVV10": 0.01}}, {"quantity": "largest rise", "definition": "Each method's own largest rise from one state to a later one, between the reactants and the products, among the states that it calculated. In r²SCAN+rVV10 it's from the adsorbed complex to the products apart.", "eV": {"r²SCAN+rVV10": 1.03, "CCSD(T) on a cluster": 0.91, "HSE06-D3(BJ)": 0.93, "rev-vdW-DF2": 0.82, "RPBE": 1.0, "ωB97M-V": 0.95}, "agreement": "The slab's 4 methods with dispersion span 0.21 eV, or 20% of r²SCAN+rVV10's value.", "zero_point_term_to_add_eV": {"r²SCAN+rVV10": -0.11}}, {"quantity": "adsorption energy", "definition": "The energy of the adsorbed complex less that of the reactants apart. It's negative where the gas binds, before it reacts. Only places near the reacting sites were searched.", "eV": {"r²SCAN+rVV10": -1.24, "CCSD(T) on a cluster": -1.07, "HSE06-D3(BJ)": -1.09, "rev-vdW-DF2": -1.08, "RPBE": -0.44, "ωB97M-V": -1.11}, "agreement": "The slab's 4 methods with dispersion agree on the sign, and span 0.16 eV, or 13% of r²SCAN+rVV10's value. RPBE, without dispersion, has the same sign as r²SCAN+rVV10.", "zero_point_term_to_add_eV": {"r²SCAN+rVV10": 0.18}}, {"quantity": "reaction energy", "definition": "The energy of the products apart less that of the reactants apart. It's negative where the step releases energy. The surface after was relaxed from this path's end, and may not be in its lowest form.", "eV": {"r²SCAN+rVV10": -0.21, "CCSD(T) on a cluster": -0.16, "HSE06-D3(BJ)": -0.16, "rev-vdW-DF2": -0.26, "RPBE": -0.48, "ωB97M-V": -0.17}, "agreement": "The slab's 4 methods with dispersion agree on the sign, and span 0.10 eV, or 48% of r²SCAN+rVV10's value. RPBE, without dispersion, has the same sign as r²SCAN+rVV10.", "zero_point_term_to_add_eV": {"r²SCAN+rVV10": 0.08}}, {"quantity": "reaction energy before anything leaves", "definition": "The energy of the path's end less that of the reactants apart.", "eV": {"r²SCAN+rVV10": -0.93, "CCSD(T) on a cluster": -0.77, "HSE06-D3(BJ)": -0.76, "rev-vdW-DF2": -0.78, "RPBE": -0.28, "ωB97M-V": -0.81}, "agreement": "The slab's 4 methods with dispersion agree on the sign, and span 0.17 eV, or 18% of r²SCAN+rVV10's value. RPBE, without dispersion, has the same sign as r²SCAN+rVV10.", "zero_point_term_to_add_eV": {"r²SCAN+rVV10": 0.2}}, {"quantity": "desorption energy of what leaves", "definition": "The energy of the products apart less that of the path's end. It includes the surface's relaxation afterwards, and no barrier to it was searched for.", "eV": {"r²SCAN+rVV10": 0.71, "CCSD(T) on a cluster": 0.61, "HSE06-D3(BJ)": 0.6, "rev-vdW-DF2": 0.52, "RPBE": -0.19, "ωB97M-V": 0.64}, "agreement": "The slab's 4 methods with dispersion agree on the sign, and span 0.19 eV, or 27% of r²SCAN+rVV10's value. RPBE, without dispersion, has the opposite sign to r²SCAN+rVV10.", "zero_point_term_to_add_eV": {"r²SCAN+rVV10": -0.12}}], "rate_constants": {"about": "log₁₀ of rates in s⁻¹ over one saddle at one site, by harmonic transition-state theory. Each takes its method's energies, and r²SCAN+rVV10's quantum vibrations of the atoms that the zero-point terms cover, with those under 50 cm⁻¹ raised to that. The spread is that of the methods with dispersion. It isn't the whole error, since tunnelling, other paths, anharmonic motion and the other atoms' entropy are left out. None is given where a barrier is too low for the theory, or from a molecule that the method binds by under 3kT. They haven't been checked against measurements, and aren't rates of growth or etching.", "tables": [{"of": "From the adsorbed complex over the saddle. The molecule can desorb instead, so this doesn't rank gases by how readily they react. The products lie above this saddle, so the whole step can be far slower.", "rates": [{"celsius": 25, "log10_per_second": {"r²SCAN+rVV10": 1.4, "CCSD(T) on a cluster": -2.0, "HSE06-D3(BJ)": -1.1, "rev-vdW-DF2": 0.3, "RPBE": -6.1, "ωB97M-V": 0.1}, "spread_in_decades": 3.4}, {"celsius": 250, "log10_per_second": {"r²SCAN+rVV10": 5.3, "CCSD(T) on a cluster": 3.3, "HSE06-D3(BJ)": 3.8, "rev-vdW-DF2": 4.6, "RPBE": 1.0, "ωB97M-V": 4.5}, "spread_in_decades": 2.0}, {"celsius": 600, "log10_per_second": {"r²SCAN+rVV10": 7.3, "CCSD(T) on a cluster": 6.1, "HSE06-D3(BJ)": 6.4, "rev-vdW-DF2": 6.9, "RPBE": 4.7, "ωB97M-V": 6.8}, "spread_in_decades": 1.2}]}, {"of": "Backwards from intermediate 2 over the saddle. The molecule can desorb instead, so this doesn't rank gases by how readily they react.", "rates": [{"celsius": 25, "log10_per_second": {"r²SCAN+rVV10": 4.9, "CCSD(T) on a cluster": 3.6, "HSE06-D3(BJ)": 4.1, "rev-vdW-DF2": 5.3, "RPBE": null, "ωB97M-V": 4.6}, "spread_in_decades": 1.7}, {"celsius": 250, "log10_per_second": {"r²SCAN+rVV10": 7.7, "CCSD(T) on a cluster": 7.0, "HSE06-D3(BJ)": 7.2, "rev-vdW-DF2": 7.9, "RPBE": null, "ωB97M-V": 7.6}, "spread_in_decades": 0.9}, {"celsius": 600, "log10_per_second": {"r²SCAN+rVV10": 9.2, "CCSD(T) on a cluster": 8.7, "HSE06-D3(BJ)": 8.9, "rev-vdW-DF2": 9.3, "RPBE": null, "ωB97M-V": 9.1}, "spread_in_decades": 0.6}]}]}, "notes": ["Where two minima follow each other on the path, the saddle between them wasn't located. They can differ in conformation or in bonding.", "No saddle was located between the path's start and intermediate 1. But a chain of 16 DFT points joins them, in steps of at most 0.45 Å for an atom and 0.15 Å for a bond, and in r²SCAN+rVV10 its top lies at -0.89 eV, against -0.68 eV for the saddle.", "No saddle was located between intermediate 2 and the path's end. But a chain of 26 DFT points joins them, in steps of at most 0.45 Å for an atom and 0.15 Å for a bond, and in r²SCAN+rVV10 its top lies at -0.85 eV, against -0.68 eV for the saddle.", "A separate search over sites and conformers found no product of this equation alone that lies more than 0.05 eV below this path's."], "states": {"about": "All of these are r²SCAN+rVV10's, unless a key names another method. An atom's number is its place in the cell, and a bonded neighbour is any atom within about 1.3 times the sum of the covalent radii, which at a saddle can be a mere contact. Energies count from the surface before the step, with any arriving gas far away. An imaginary wavenumber is from DFT's curvature along a direction that the optimiser's model gave, so its size is a lower limit. Stiff vibrations are the harmonic ones above 1300 cm⁻¹, of the atoms around the reacting bonds alone. A slab's gap and edges are those of the whole thin slab at its k-points, surface states and underside included, so they aren't the material's own. Where a molecule has no bound empty level, its LUMO is a state of its box. The dipole is the whole cell's, and is positive where its positive end is on top.", "in_order": [{"state": "the surface before the step", "is": "a minimum", "lengths_Å": {"Si74–O78": 1.6}, "bonded_neighbours_Å": {"Si74": "F100 1.56, F103 1.57, F101 1.57, O78 1.60", "O78": "Si74 1.60, Si71 1.63"}, "bader_charges_e": {"Si74": 3.39, "O78": -1.68}, "gap_eV": {"r²SCAN+rVV10": 6.44, "HSE06-D3(BJ)": 7.54}, "band_edges_from_the_vacuum_eV": {"r²SCAN+rVV10": {"highest_filled": -8.2, "lowest_empty": -1.76}, "HSE06-D3(BJ)": {"highest_filled": -9.14, "lowest_empty": -1.6}}, "dipole_e_Å": -0.34, "angles_deg": {"Si74–O78–Si71": 142}}, {"state": "the first arriving gas", "is": "a molecule of HF", "lengths_Å": {"F105–H106": 0.92}, "stiff_vibrations_per_cm": [4095], "bonded_neighbours_Å": {"F105": "H106 0.92", "H106": "F105 0.92"}, "bader_charges_e": {"F105": -0.72, "H106": 0.72}, "homo_lumo_gap_eV": {"r²SCAN+rVV10": 9.73, "HSE06-D3(BJ)": 10.74}}, {"state": "the second arriving gas", "is": "a molecule of H₂O", "lengths_Å": {"O107–H108": 0.96}, "stiff_vibrations_per_cm": [1643, 3811, 3912], "bonded_neighbours_Å": {"O107": "H108 0.96, H109 0.96", "H108": "O107 0.96"}, "bader_charges_e": {"O107": -1.14, "H108": 0.57}, "homo_lumo_gap_eV": {"r²SCAN+rVV10": 7.22, "HSE06-D3(BJ)": 7.97}}, {"state": "the adsorbed complex", "is": "a minimum off the path, the lowest that was found with the gas whole, which may lie at another site", "energy_eV": -1.24, "lengths_Å": {"O107–H106": 1.56, "F105–H106": 0.96, "O107–H108": 0.97, "F105–H93": 1.91, "H108–O70": 1.91}, "stiff_vibrations_per_cm": [1642, 3169, 3601, 3830], "bonded_neighbours_Å": {"O70": "Si79 1.62, Si72 1.64", "H93": "O92 0.97", "F105": "H106 0.96", "H106": "F105 0.96", "O107": "H109 0.96, H108 0.97", "H108": "O107 0.97"}, "bader_charges_e": {"O70": -1.68, "H93": 0.64, "F105": -0.79, "H106": 0.74, "O107": -1.19, "H108": 0.63, "sum over the atoms from the gas": 0.0}, "gap_eV": {"r²SCAN+rVV10": 6.43, "HSE06-D3(BJ)": 7.55}, "dipole_e_Å": -0.36}, {"state": "the path's start", "is": "a minimum", "energy_eV": -1.03, "lengths_Å": {"Si74–F105": 2.63, "O107–H106": 1.4, "O78–H108": 2.81, "F105–H106": 1.01, "O107–H108": 0.97, "Si74–O78": 1.59}}, {"state": "intermediate 1", "is": "a minimum", "energy_eV": -0.98, "lengths_Å": {"Si74–F105": 1.8, "O107–H106": 1.1, "O78–H108": 2.6, "F105–H106": 1.29, "O107–H108": 0.98, "Si74–O78": 1.66}}, {"state": "the saddle", "is": "a saddle", "energy_eV": -0.68, "lengths_Å": {"Si74–F105": 1.7, "O107–H106": 1.02, "O78–H108": 1.69, "F105–H106": 1.51, "O107–H108": 1.01, "Si74–O78": 1.73}, "angles_deg": {"H106–F105–Si74": 123, "O78–Si74–F105": 87, "F105–H106–O107": 149, "H108–O107–H106": 94, "O107–H108–O78": 147, "Si74–O78–H108": 115}, "imaginary_wavenumber_per_cm": 142, "stiff_vibrations_per_cm": [1308, 1614, 1682, 2826, 3061, 3266], "bonded_neighbours_Å": {"Si74": "F101 1.60, F100 1.61, F103 1.68, F105 1.70, O78 1.73", "O78": "Si71 1.62, Si74 1.73", "F105": "Si74 1.70", "H106": "O107 1.02", "O107": "H109 0.99, H108 1.01, H106 1.02", "H108": "O107 1.01"}, "bader_charges_e": {"Si74": 3.4, "O78": -1.64, "F105": -0.85, "H106": 0.69, "O107": -1.21, "H108": 0.67}, "gap_eV": {"r²SCAN+rVV10": 6.24, "HSE06-D3(BJ)": 7.38}, "dipole_e_Å": -0.8}, {"state": "intermediate 2", "is": "a minimum", "energy_eV": -1.08, "lengths_Å": {"Si74–F105": 1.59, "O107–H106": 0.96, "O78–H108": 1.04, "F105–H106": 2.67, "O107–H108": 1.49, "Si74–O78": 1.88}, "stiff_vibrations_per_cm": [1488, 1653, 2440, 3712, 3826], "bonded_neighbours_Å": {"Si74": "F103 1.59, F105 1.59, F101 1.62, F100 1.64, O78 1.88", "O78": "H108 1.04, Si71 1.66, Si74 1.88", "F105": "Si74 1.59", "H106": "O107 0.96", "O107": "H106 0.96, H109 0.97", "H108": "O78 1.04"}, "bader_charges_e": {"Si74": 3.4, "O78": -1.55, "F105": -0.86, "H106": 0.61, "O107": -1.16, "H108": 0.68}, "gap_eV": {"r²SCAN+rVV10": 6.34, "HSE06-D3(BJ)": 7.48}, "dipole_e_Å": -0.49}, {"state": "the path's end", "is": "a minimum", "energy_eV": -0.93, "lengths_Å": {"Si74–F105": 1.56, "O107–H106": 0.96, "O78–H108": 0.98, "F105–H106": 3.47, "O107–H108": 1.78, "Si74–O78": 2.71}, "stiff_vibrations_per_cm": [1621, 3541, 3724, 3848], "bonded_neighbours_Å": {"Si74": "F105 1.56, F101 1.56, F103 1.57, F100 1.57", "O78": "H108 0.98, Si71 1.62", "F105": "Si74 1.56", "H106": "O107 0.96", "O107": "H106 0.96, H109 0.97", "H108": "O78 0.98"}, "bader_charges_e": {"Si74": 3.4, "O78": -1.48, "F105": -0.85, "H106": 0.61, "O107": -1.19, "H108": 0.65}, "gap_eV": {"r²SCAN+rVV10": 6.35, "HSE06-D3(BJ)": 7.42}, "dipole_e_Å": -0.2}, {"state": "the surface after the step", "is": "a minimum", "lengths_Å": {"O78–H108": 0.97}, "stiff_vibrations_per_cm": [3568], "bonded_neighbours_Å": {"O78": "H108 0.97, Si71 1.62", "H108": "O78 0.97"}, "bader_charges_e": {"O78": -1.48, "H108": 0.65}, "gap_eV": {"r²SCAN+rVV10": 6.46, "HSE06-D3(BJ)": 7.57}, "band_edges_from_the_vacuum_eV": {"r²SCAN+rVV10": {"highest_filled": -8.0, "lowest_empty": -1.55}, "HSE06-D3(BJ)": {"highest_filled": -8.96, "lowest_empty": -1.39}}, "dipole_e_Å": -0.18}, {"state": "the first leaving gas", "is": "a molecule of H₂O", "lengths_Å": {"O107–H106": 0.96}, "stiff_vibrations_per_cm": [1642, 3811, 3912], "bonded_neighbours_Å": {"H106": "O107 0.96", "O107": "H106 0.96, H109 0.96"}, "bader_charges_e": {"H106": 0.57, "O107": -1.14}, "homo_lumo_gap_eV": {"r²SCAN+rVV10": 7.22, "HSE06-D3(BJ)": 7.97}}, {"state": "the second leaving gas", "is": "a molecule of SiF₄", "lengths_Å": {"Si74–F105": 1.56}, "bonded_neighbours_Å": {"Si74": "F103 1.56, F105 1.56, F101 1.56, F100 1.56", "F105": "Si74 1.56"}, "bader_charges_e": {"Si74": 3.4, "F105": -0.85}, "homo_lumo_gap_eV": {"r²SCAN+rVV10": 10.51, "HSE06-D3(BJ)": 11.53}}]}, "structures": {"about": "Positions in Å of the reacting groups and the atoms that hold them, with the vacuum along +z. The minima and saddles are r²SCAN+rVV10's. The slab is periodic in its plane, so two bonded atoms may be printed a cell apart.", "the path's start": "Si71 10.96 0.48 14.56; Si74 9.27 1.49 16.93; O78 9.98 0.56 15.86; F100 7.72 1.63 16.76; F101 9.68 1.19 18.40; F103 9.77 2.99 16.67; F105 8.24 -0.89 17.35; H106 8.76 -1.62 16.88; O107 9.40 -2.60 16.11; H108 9.76 -2.18 15.31; H109 8.77 -3.27 15.82", "the saddle": "Si71 10.62 0.29 14.61; Si74 8.56 1.04 16.73; O78 9.35 0.02 15.57; F100 7.31 1.86 17.32; F101 9.74 1.20 17.81; F103 8.94 2.35 15.76; F105 7.86 -0.38 17.35; H106 8.44 -1.76 17.11; O107 9.10 -2.35 16.62; H108 9.37 -1.63 15.96; H109 8.62 -3.08 16.15", "the path's end": "Si71 10.93 0.37 14.55; Si74 8.74 1.44 17.98; O78 9.99 0.28 15.86; F100 7.95 2.05 19.18; F101 10.24 1.39 18.40; F103 8.52 2.43 16.79; F105 8.16 0.01 17.75; H106 9.34 -3.10 16.76; O107 9.65 -2.41 16.15; H108 9.79 -0.64 16.13; H109 10.37 -2.82 15.64"}, "notes_on_the_results": {"doubts": ["Another proposed path, which might be lower, came to nothing in DFT. The path has a hump, at which no saddle was found."]}, "run_times": ["r²SCAN+rVV10 relaxation, with the learned potential PET-MAD choosing the steps, 18 runs (100 to 109 atoms): 40 to 98 s each on 16 vCPUs (AMD EPYC, Intel Xeon).", "r²SCAN+rVV10 single point, with a search for lower electronic states, 26 runs (100 to 109 atoms): 40 to 115 s each on 16 vCPUs (AMD EPYC, AMD EPYC 9755, Intel Xeon).", "search for the lowest product with the learned potential PET-MAD and D3(BJ), 4 runs (102 to 109 atoms): 469 to 750 s each on 16 vCPUs (AMD EPYC).", "r²SCAN+rVV10 relaxation of a molecule in the DFT code, with the learned potential PET-MAD choosing the steps, 7 runs (2 to 5 atoms): 11 to 27 s each on 8 vCPUs (AMD EPYC).", "r²SCAN+rVV10 single point of a molecule in the DFT code, with a search for lower electronic states, 7 runs (2 to 5 atoms): 12 to 30 s each on 8 vCPUs (AMD EPYC).", "relaxations with the learned potential PET-MAD and D3(BJ) (104 atoms): 745 s on 8 vCPUs (AMD EPYC).", "search for the step's paths with the learned potential PET-MAD and D3(BJ) (109 atoms): 9,282 s on 16 vCPUs (AMD EPYC).", "starts for a second search with the learned potential PET-MAD and D3(BJ) (109 atoms): 627 s on 8 vCPUs (AMD EPYC).", "searches for saddles and their ends with a learned potential, and not DFT (109 atoms): 263 s on one shared H100.", "single points on a second search's paths with the learned potential PET-MAD and D3(BJ) (109 atoms): 335 s on 4 vCPUs (AMD EPYC).", "r²SCAN+rVV10 search for saddles and their ends in the DFT code, with the learned potential PET-MAD choosing the steps (109 atoms): 4,075 s on 16 vCPUs (AMD EPYC).", "first guesses at the step's saddles with the learned potential PET-MAD and D3(BJ) (106 atoms): 461 s on 16 vCPUs (AMD EPYC).", "relaxations with a learned potential, and not DFT (101 atoms): 68 s on one shared H100.", "checks of the proposed structures with the learned potential PET-MAD and D3(BJ) (106 atoms): 49 s on 8 vCPUs (AMD EPYC).", "rev-vdW-DF2 single point of a molecule in the DFT code, with a search for lower electronic states, 5 runs (2 to 5 atoms): 9 to 17 s each on 8 vCPUs (AMD EPYC).", "RPBE single point of a molecule in the DFT code, with a search for lower electronic states, 5 runs (2 to 5 atoms): 6 to 13 s each on 8 vCPUs (AMD EPYC).", "HSE06-D3(BJ) single point of a molecule in the DFT code, with a search for lower electronic states, 5 runs (2 to 5 atoms): 12 to 16 s each on 8 vCPUs (AMD EPYC).", "ωB97M-V single point of a molecule in the DFT code, with a search for lower electronic states, 5 runs (2 to 5 atoms): 30 to 42 s each on 8 vCPUs (AMD EPYC).", "rev-vdW-DF2 single point, with a search for lower electronic states, 2 runs (104 to 109 atoms): 42 to 69 s each on 16 vCPUs (AMD EPYC, AMD EPYC 9755).", "RPBE single point, with a search for lower electronic states, 2 runs (104 to 109 atoms): 40 to 45 s each on 16 vCPUs (AMD EPYC, AMD EPYC 9755).", "HSE06-D3(BJ) single point, with a search for lower electronic states, 2 runs (104 to 109 atoms): 16 s each on one H100.", "ωB97M-V single point, with a search for lower electronic states (104 atoms): 24 s on one H200.", "rev-vdW-DF2 single points on 4 structures in the DFT code, with a search for lower electronic states, 2 runs (109 atoms): 178 to 205 s each on 16 vCPUs (AMD EPYC, Intel Xeon).", "RPBE single points on 4 structures in the DFT code, with a search for lower electronic states, 2 runs (109 atoms): 81 to 105 s each on 16 vCPUs (AMD EPYC).", "HSE06-D3(BJ) single points on 4 structures in the DFT code, with a search for lower electronic states (109 atoms): 57 s on one H200.", "ωB97M-V single points on 4 structures in the DFT code, with a search for lower electronic states (109 atoms): 113 s on one H200.", "r²SCAN+rVV10 force constants by finite differences in the DFT code, 7 runs (101 to 109 atoms): 164 to 1,134 s each on 16 vCPUs (AMD EPYC, AMD EPYC 9755, Intel Xeon).", "r²SCAN+rVV10 force constants by finite differences in the DFT code, 5 runs (2 to 5 atoms): 25 to 86 s each on 8 vCPUs (AMD EPYC).", "search for adsorbed complexes with the learned potential PET-MAD and D3(BJ), 4 runs (109 atoms): 724 to 878 s each on 16 vCPUs (AMD EPYC, Intel Xeon).", "r²SCAN+rVV10 search for a saddle and its ends in the DFT code, with the learned potential PET-MAD choosing the steps (109 atoms): 621 s on 16 vCPUs (AMD EPYC 9755).", "r²SCAN+rVV10 chain of points between two minima in the DFT code, with the learned potential PET-MAD choosing the steps, 2 runs (109 atoms): 278 to 1,662 s each on 16 vCPUs (AMD EPYC 9755, Intel Xeon).", "HSE06-D3(BJ) single points on 4 structures in the DFT code, with a search for lower electronic states (109 atoms): 55 s on one H100.", "ωB97M-V single points on 4 structures in the DFT code, with a search for lower electronic states (109 atoms): 117 s on one H100.", "ωB97M-V single point, with a search for lower electronic states (109 atoms): 25 s on one H100.", "single points of a molecule or a capped cluster in HSE06-D3(BJ), ωB97M-V, r²SCAN+rVV10, in a triple-zeta basis, in the DFT code, 10 runs (2 to 14 atoms): 3 to 9 s each on 8 vCPUs (AMD EPYC).", "CCSD(T) of a molecule or a capped cluster in a triple-zeta basis, with MP2 in a quadruple-zeta one, in the DFT code, 5 runs (9 to 14 atoms): 46 to 74 s each on 16 vCPUs (AMD EPYC 9755).", "CCSD(T) of a molecule or a capped cluster in a triple-zeta basis, with MP2 in a quadruple-zeta one, in the DFT code, 5 runs (2 to 6 atoms): 4 to 11 s each on 8 vCPUs (AMD EPYC)."]}